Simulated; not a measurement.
{"formula": "InAs", "space_group": "F-43m", "property": "point defect", "of": {"defect": "Hf on In's site"}, "method": {"name": "HSE06 supercell at one k-point, with the atoms relaxed from where r²SCAN+rVV10 left them after a search in PBEsol, and corrected for its size, with r²SCAN+rVV10's changes of energy in a larger supercell of 128 atoms", "program": "VASP 6.6.1, with our DFT code for the band gap and the permittivities, and pydefect 0.10.1 for the correction", "known_error": "Twenty donors' levels were 0.13 eV from measured ones on average, but the eight deeper than 0.1 eV were 0.3 off and the worst 1.2; those tests had no larger supercell and no relaxation in the hybrid. This method failed a later check on impurities in Ge, which was that check's only host with a gap under 1 eV. It missed 9 of 19 measured levels, and we allowed at most a fifth. With each missed one put at a band edge, it was off by 31% of the gap on average, and a guess of mid-gap by 24%. That leaves out 11 more, which it hadn't settled or hadn't been run for."}, "notes": ["A shallow level's depth isn't the hybrid's own, since the model takes its mass and permittivity from the study in r²SCAN.", "Spin–orbit coupling is left out, though it is strong in the 5d shell of Hf, so any level or spin that involves that shell is less sure."], "caution": "Some of these results are doubtful; see the notes after them.", "values": {"host_band_gap_eV": 0.43, "stable_charges": [1, 0], "further_charges_may_be_stable": true, "transition_levels": [{"charges": "+1/0", "above_valence_band_eV": 0.43, "below_conduction_band_eV": 0.0, "kind": "shallow donor"}]}, "structure": {"cell": {"a": 6.082}, "sites": [["In", "4a", 0, 0, 0], ["As", "4c", 0.25, 0.25, 0.25]], "relaxed_in": "r²SCAN+rVV10", "starting_structure": "a measured one from the Crystallography Open Database"}, "ground_state": {"method": "r²SCAN+rVV10", "program": "our DFT code", "energy_above_hull_meV_per_atom": 0, "magnetic_order": "none"}, "notes_on_the_results": {"notes": ["Charges from +1 to −1 were calculated, in a supercell of 54 atoms whose images lie 12.9 Å apart. There, at one mean-value k-point, away from Γ, VASP relaxed ten defect structures with PBEsol, and then, with r²SCAN+rVV10, the best at each charge that the defect held. A relaxation stops, often at its first step in the second functional, once it is predicted to gain under 4 meV more in the first or 8 meV in the second, and that gain is counted. One that runs out of steps may have up to 50 meV left. The size correction (after Kumagai and Oba) uses a static permittivity of 14.9, from our DFT code's perturbation theory with r²SCAN. That functional gives this crystal a direct gap of only 0.15 eV, so the permittivity is a rough one, from a coarse k-mesh that avoids the points of high symmetry.", "VASP then relaxed the perfect cell and two of the defect's structures in HSE06, on the same lattice but without dispersion forces. The perfect cell's atoms hardly moved. The valence-band top is the perfect cell's highest level, moved by r²SCAN's step from its k-point to the true top, and the gap of 0.4 eV is HSE06's by our DFT code.", "With r²SCAN+rVV10, VASP also relaxed the states that are stable or nearly so in a larger supercell, of 128 atoms whose images lie 17.2 Å apart, and corrected them likewise. That changed their energies by +0.01 eV at +1. HSE06 wasn't run in that cell, and its energies at those charges are given the same changes.", "As the Fermi level rises through the gap, the defect's charge goes from +1 to 0. (+1/0) is shallow: no deeper state of its electron was found, and a hydrogen-like model with a calculated band mass of 0.046 free-electron masses binds it by under 0.01 eV. No negative state was found to be stable in the gap.", "Counting from the valence-band top, the study from r²SCAN+rVV10's energies, in the same gap, has (+1/0) shallow, under 0.01 eV from the conduction-band bottom by a hydrogen-like model.", "At a charge of +1, it has 4 As at 2.60 Å, where In had 4 As at 2.63 Å.", "The defect's own relaxation in HSE06 gained 0.01 eV at +1 and 0.01 eV at 0.", "Where Hf has a partly filled d or f shell, its levels are less sure, since its starting structures and spins come from semilocal functionals, and a hybrid too can misplace such a shell. At a charge of −1 the extra electrons spread widely from each of the search's usual starting structures that settled in PBEsol, whose conduction band lies too low. So three distorted starting structures were relaxed again at a k-point where that band lies 0.63 eV higher. None gave a settled structure with those electrons localised in the gap. A DX centre isn't ruled out.", "With so narrow a gap in r²SCAN the bands are far from parabolic, so the band mass is rough, and so is a shallow level's depth. Only the nearest neighbours are listed, so longer bonds may be left out.", "The functionals r²SCAN+rVV10, HSE06 and DD-RSH-CAM agree that this defect can turn positive (a donor level), and that it is stable at a charge of +1 and 0. A level counts here however deep it is, and needn't dope the crystal. Further charges may be stable in each. The one level that can be compared is (+1/0): r²SCAN+rVV10, HSE06 and DD-RSH-CAM make it shallow by the same hydrogen-like model, and differ by 2% of the gap. These results aren't independent: each hybrid starts from r²SCAN+rVV10's structures and spins and tries no other charge, and r²SCAN+rVV10 takes HSE06's band edges.", "Across a series of dopants on In's site in this crystal, r²SCAN+rVV10 and HSE06 only partly agree on the trend of the levels that both give as values. Among 14 dopants, 27 pairs of those levels have the same charges and lie at least 5% of the gap apart in some functional, and both put 20 of these pairs in the same order. That leaves out any level that one of them doesn't settle, on which they may agree less. On whether a dopant can turn positive, negative, both or neither anywhere in the gap, they agree for 20 of the 21 whose stable charges both give. DD-RSH-CAM has too few of those levels to be compared.", "The remaining notes are on the crystal's structure and ground state.", "In r²SCAN+rVV10, a gap as narrow as this crystal's is often half the real one, or less."]}, "run_times": {"this_property": ["Our DFT code, r²SCAN single point, 2 runs (2 atoms): 2 s (6×6×6 k-mesh) and 6 s (9×9×9 k-mesh) on 4 vCPUs (AMD EPYC 9R45).", "Our DFT code, r²SCAN single point with band energies, 4 runs (2 atoms, 7×7×7 k-mesh): from 3 s (bands at 2 k-points) to 5 s (bands at 4 k-points) on 4 vCPUs, summing to 16 s.", "Our DFT code, HSE06 single point with band energies, 2 runs (2 atoms, 7×7×7 k-mesh): 5 s (bands at 1 k-point) and 17 s (bands at 2 k-points) on 16 vCPUs (AMD EPYC).", "Our DFT code, r²SCAN DFPT permittivity and Born charges with their ground state (2 atoms, 5×5×5 k-mesh): 16 s on 4 vCPUs (Intel Xeon Platinum 8488C).", "Our DFT code, r²SCAN DFPT Γ-point phonons with their ground state (2 atoms, 5×5×5 k-mesh): 31 s on 4 vCPUs (Intel Xeon Platinum 8259CL).", "pydefect, finite-size charge corrections, 14 runs: 2 to 4 s each on 4 vCPUs (AMD EPYC), summing to 45 s.", "Its runs, timed or not, include those on the perfect crystal, and the semilocal search for the defect's structures."]}}